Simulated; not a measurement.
{"formula": "Y2Zr8O19", "space_group": "P-4m2", "property": "elastic stiffness", "method": {"name": "r²SCAN, from the stresses under small strains with the atoms relaxed, at 0 K", "program": "dft", "known_error": "In our tests of r²SCAN on semiconductors and insulators without moments, the bulk modulus was typically 6% from the measured one (167 crystals), and the shear modulus 4%, mostly too high (57)."}, "notes": ["The remaining notes are on the crystal's structure and ground state.", "The gap in r²SCAN is typically 20 to 30% too narrow, by our tests."], "caution": "Some of these results are doubtful; see the notes after them.", "values": {"bulk_modulus_GPa": null, "shear_modulus_GPa": null, "young_modulus_GPa": null, "poisson_ratio": null, "elastically_stable": null, "elastic_constants_GPa": null, "density_g_per_cm3": 5.89}, "structure": {"cell": {"a": 3.623, "c": 26.03}, "sites": [["Y", "2g", 0, 0.5, 0.4415], ["Zr", "2g", 0, 0.5, 0.0488], ["Zr", "2g", 0, 0.5, 0.2454], ["Zr", "2g", 0, 0.5, 0.6555], ["Zr", "2g", 0, 0.5, 0.8532], ["O", "1a", 0, 0, 0], ["O", "1b", 0.5, 0.5, 0], ["O", "1c", 0.5, 0.5, 0.5], ["O", "2e", 0, 0, 0.1017], ["O", "2e", 0, 0, 0.2028], ["O", "2e", 0, 0, 0.3031], ["O", "2e", 0, 0, 0.4022], ["O", "2f", 0.5, 0.5, 0.0942], ["O", "2f", 0.5, 0.5, 0.1898], ["O", "2f", 0.5, 0.5, 0.287], ["O", "2f", 0.5, 0.5, 0.3855]], "relaxed_in": "r²SCAN", "starting_structure": "a calculated one from the Alexandria database"}, "ground_state": {"method": "r²SCAN", "program": "dft", "energy_above_hull_meV_per_atom": 103, "magnetic_order": "none"}, "notes_on_the_results": {"notes": ["A strain of about 1% moves atoms by up to 0.38 Å, too far for the stresses to be taken as linear in it, so there are no reliable elastic constants. The crystal is very soft along that motion, or unstable. Atoms of the site O9, counting that element's sites in the structure's order, move furthest, one of them roughly along c, under the strain ε₂ = +1%, ε₅ = −1.5% (x along a and y in the plane of a and b).", "A linear fit to the stresses all the same gives, in GPa, C₁₁ = 272, C₁₂ = 289, C₁₃ = 80.8, C₃₃ = 352, C₄₄ = 38.8, C₆₆ = 177 (atoms relaxed under strains of about 1%, x along a and y in the plane of a and b). By those the crystal would be mechanically unstable. These numbers may be far off, and don't count as results."]}, "run_times": {"this_property": ["r²SCAN relaxation in a fixed cell for the elastic constants, 4 runs (29 atoms, 64 k-points): from 45 s (5 steps) to 1.8 min (13 steps) on 16 vCPUs (AMD EPYC), summing to 4.9 min."]}}